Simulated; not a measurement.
{"formula": "Ru(NH3)2(NO)Cl3", "space_group": "P2_1/c", "property": "Bader charges", "method": {"name": "r²SCAN+rVV10, with Bader's analysis of the density", "program": "our DFT code", "known_error": "In our tests on over 100 crystals, our DFT code's and VASP's mean charges of an element differed by 0.01 e in the median, and by about 0.3 e at most, in perchlorates, where our DFT code's match a calculation with all the electrons."}, "notes": ["Sites are numbered by element in the order of the structure's list, and are given only where an element's atoms differ by 0.05 e or more.", "A Bader charge is not an oxidation state: in a salt it's usually smaller, and in an alloy it also counts how the atoms share the space.", "Our own script averages the atoms' charges, and gives any maximum of the density on a bond between two like atoms of a non-metal or metalloid to those atoms.", "The remaining notes are on the crystal's structure and ground state.", "In a crystal of molecules, the gap in r²SCAN+rVV10 was typically 35 to 45% narrower than by G₀W₀ in our tests."], "values": {"mean_charges_e": {"Ru": 1.46, "O": -0.36, "N": -0.68, "H": 0.45, "Cl": -0.59}, "charges_of_unlike_sites_e": {"N1": -1.12, "N2": -1.11, "N3": 0.21}, "mean_basin_volumes_Å3": {"Ru": 12.2, "O": 15.5, "N": 13.0, "H": 3.3, "Cl": 29.9}}, "structure": {"cell": {"a": 6.633, "b": 11.157, "c": 11.005, "beta": 119.87}, "sites": [["Ru", "4e", 0.1896, 0.2417, 0.3435], ["O", "4e", 0.4653, 0.5774, 0.5938], ["N", "4e", 0.0369, 0.6937, 0.8587], ["N", "4e", 0.332, 0.1129, 0.2676], ["N", "4e", 0.3997, 0.1517, 0.8778], ["H", "4e", 0.003, 0.1074, 0.6301], ["H", "4e", 0.0349, 0.7449, 0.9354], ["H", "4e", 0.2013, 0.6931, 0.8723], ["H", "4e", 0.2064, 0.0545, 0.201], ["H", "4e", 0.4568, 0.0631, 0.3474], ["H", "4e", 0.4031, 0.1519, 0.2137], ["Cl", "4e", -0.001, 0.1243, 0.9214], ["Cl", "4e", 0.1072, 0.6013, 0.2029], ["Cl", "4e", 0.4136, 0.1548, 0.574]], "relaxed_in": "r²SCAN+rVV10", "starting_structure": "a calculated one from the Materials Project"}, "ground_state": {"method": "r²SCAN+rVV10", "program": "our DFT code", "energy_above_hull_meV_per_atom": 63, "magnetic_order": "none"}, "run_times": {"this_property": ["Our DFT code, r²SCAN+rVV10 single point with Bader charges (56 atoms, 60 k-points): 17 s on 16 vCPUs (AMD EPYC)."]}}